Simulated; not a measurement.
{"title": "On bare bixbyite In₂O₃(111), one In atom takes 1 SCH₃", "sort": "removal by an acid", "process": "A model of a step in thermal atomic layer etching. Materials and reagents are varied systematically, so this pair needn't be a known or workable etch.", "surface": "bare bixbyite In₂O₃(111). The reacting atom is one of the top In atoms, chosen for its low coordination. It starts with 5 O as neighbours.", "notation": "Each energy is that of its equation's right side less the left, so it's negative where energy is released. What isn't in square brackets is a gas.", "series": [{"series": "On oxides, a metal atom takes 1 SCH₃", "what_changes": "the surface", "here": "bare bixbyite In₂O₃(111)"}, {"series": "On the (111) face of a bixbyite oxide, a metal atom takes 1 SCH₃", "what_changes": "the compound", "here": "In₂O₃"}, {"series": "On bare bixbyite In₂O₃(111), one In atom takes 1 of an anionic ligand", "what_changes": "the ligand", "here": "SCH₃"}, {"series": "On bare bixbyite In₂O₃(111), one In atom takes one SCH₃ after another", "what_changes": "their number", "here": 1}], "method": {"slab": "The slab was cut from the bulk crystal, with 3 trilayers, of which the lowest is held. Its back is bare and relaxed. For this record DFT relaxed all but the 40 held atoms of the slab's 120 (In₄₈O₇₂), in a periodic cell of 14.32 by 14.32 Å at 120° (1.78 nm²) that is 27.5 Å high.", "dft": "Plane-wave PAW DFT in our DFT code, with a cutoff of 570 eV (around which the plane waves fade out), the Γ point alone, Gaussian smearing of 0.02 eV and a dipole correction. Each gas is one molecule in a box, at the same cutoff. Structures were converged on r²SCAN+rVV10's own forces, to 0.03 eV/Å unless a doubt says otherwise, by our optimiser, in which a learned potential only chooses the next point. Each energy is then a single point with a search for lower electronic states, magnetic ones included. The values in HSE06-D3(BJ), rev-vdW-DF2, RPBE and ωB97M-V are such single points on r²SCAN+rVV10's structures, and not those methods' own minima or saddles. RPBE has no dispersion term, so can put a state that dispersion binds, as it does a large adsorbed molecule, far too high.", "search": "Each changed surface was searched with the potential PET-MAD-S 1.6, learned from r²SCAN without spin, with D3(BJ) added, in 432 relaxations from random starts, short hot dynamics, ligands placed anew, hops of anions and hops of protons. Only forms in which every ligand is whole and bonded to the reacting atom, and no other metal atom has moved by over 1.6 Å, were counted. Those counts include a deeper search, from new starts and with more moves of anions, for the surface with 1 SCH₃ on its In atom and 1 H on its O atoms. More starts were then made from these states' forms and their relatives' (with other ligands, or more or fewer, on this slab or a like one), and most were first relaxed and ranked with a second learned potential. Such a start led DFT to the given form of [the surface with 1 SCH₃ on its In atom and 1 H on its O atoms]. This record's counts and times leave out that ranking, and the starts that weren't kept. Molecules' shapes and spins were searched with the learned potential OrbMol-v2. DFT relaxed the lowest one or few of each, and its own lowest is given. A lower form may exist."}, "known_errors": ["This sort missed our check against whether acetylacetone etches oxide powders continuously, a little or not at all, which tests only an order. Over 9 cases, the energy of an atom's whole removal from one flat face in r²SCAN+rVV10 put 7 of 20 like pairs (35%) in the measured order, where the mark was 75% and chance gives 50%. So these energies alone don't tell which oxides an acid etches. No other acid was tested. Split afterwards, 4 of 6 pairs of one valence were right, but only 3 of the other 14. The likely reason is that these energies lack the entropy of the gas that is used up, and so favour a metal that takes more ligands.", "A search with twice the effort and another seed led DFT to a form of one of the changed surfaces over 0.1 eV lower in 11 of 46 repeated cases (by up to 1.33 eV). Those repeats were made without any deeper search. On halides, slabs with 1.5 to 2.1 times the atoms changed 12 cases' energies by 0.076 eV on average (2.1% of their mean size), and by at most 0.22. VASP, on the same structures and where it found the same total moments, changed 26 cases' energies by 0.035 eV on average (1.3% of their mean size), and by at most 0.18. A finer k-mesh changed 24 cases' energies by 0.007 eV on average (0.2% of their mean size), and by at most 0.08.", "With two or more ligands on the atom, one search alone can miss a far lower form. ", "Molecules and crystals passed our check of the changes between like cases, against measured or tabulated enthalpies, which include the vibrations that these energies lack. r²SCAN+rVV10's mean errors, with their shares of the enthalpies' mean size, were 0.17 eV (5%) for 19 sublimations of halides, 0.10 eV (9%) for 13 gaseous dimers and adducts, 0.31 eV (33%) for 9 gas reactions that each exchange two to four F for Cl (half of it from InF₃ alone) and 0.33 eV (35%) for 4 reactions that form gaseous acetylacetonates. In the first two groups its values mostly lie above the enthalpies. On r²SCAN+rVV10's structures the four shares were 4, 8, 50 and 52% in HSE06-D3(BJ); 11, 10, 39 and 46% in rev-vdW-DF2; 43, 42, 41 and 53% in RPBE; 4, 5, 35 and 24% in ωB97M-V.", "Energies are electronic ones, extrapolated to no smearing, with no zero-point, thermal or entropy terms and no spin–orbit coupling. They hold for this slab and coverage, and the slab's size wasn't varied for this case.", "These are differences between minima. No barrier was calculated, nor any decomposition of the ligands, and each gas is the one written molecule, though some would condense or form larger ones."], "values": [{"quantity": "energy to take up the last ligand from its acid", "definition": "[the starting surface] + CH₃SH → [the surface with 1 SCH₃ on its In atom and 1 H on its O atoms]", "eV": {"r²SCAN+rVV10": -1.73, "HSE06-D3(BJ)": -1.84, "rev-vdW-DF2": -1.49, "RPBE": -0.81, "ωB97M-V": -1.73}, "agreement": "The 4 methods with dispersion agree on the sign, and span 0.35 eV, or 20% of r²SCAN+rVV10's value. RPBE, without dispersion, has the same sign as r²SCAN+rVV10."}], "notes": ["In the search for the surface with 1 SCH₃ on its In atom and 1 H on its O atoms, DFT met a form 0.66 eV lower in which a ligand was no longer bonded to the reacting atom. That form was passed over, so the state may be metastable.", "With 1 SCH₃, 1 of the surface's own O has changed site. That state's energy includes this, on which the methods can differ much."], "states": {"about": "All of these are r²SCAN+rVV10's, unless a key names another method. An atom's number is its place in the cell, and a bonded neighbour is any atom within about 1.3 times the sum of the covalent radii. A slab's gap and edges are those of the whole thin slab at its k-points, surface states and underside included, so they aren't the material's own. The dipole is the whole cell's, and is positive where its positive end is on top. Numbers differ from state to state. Positions are those of the reacting atom, its ligands and their bonded neighbours, or of the atoms around a vacancy, with the vacuum along +z.", "each": [{"state": "the starting surface", "formula": "In₄₈O₇₂", "bonded_neighbours_Å": {"In107": "O116 2.10, O78 2.13, O109 2.13, O110 2.15, O89 2.30"}, "bonds_that_tie_it_to_the_surface_Å": {"In107": [2.1, 2.13, 2.13, 2.15, 2.3]}, "bader_charges_e": {"In107": 1.91}, "gap_eV": {"r²SCAN+rVV10": 1.42, "HSE06-D3(BJ)": 2.39}, "band_edges_from_the_vacuum_eV": {"r²SCAN+rVV10": {"highest_filled": -6.51, "lowest_empty": -5.09}, "HSE06-D3(BJ)": {"highest_filled": -7.19, "lowest_empty": -4.8}}, "dipole_e_Å": 0.0, "positions_Å": "O78 5.51 3.12 10.99; O89 3.23 4.23 12.35; In107 5.17 3.21 13.09; O109 6.97 2.15 13.48; O110 5.53 5.29 13.48; O116 3.66 1.83 13.58"}, {"state": "the surface with 1 SCH₃ on its In atom and 1 H on its O atoms", "formula": "In₄₈CH₄SO₇₂", "other_starts_relaxed_by_dft_lie_higher_by_eV": [0.19, 0.23, 0.35, 0.65], "bonded_neighbours_Å": {"In107": "O110 2.08, O78 2.11, O109 2.12, O89 2.24, S122 2.56", "H121": "O116 0.96"}, "bonds_that_tie_it_to_the_surface_Å": {"In107": [2.08, 2.11, 2.12, 2.24]}, "ligands'_bonds_to_metal_atoms_Å": ["SCH₃: S122–In93 2.67, S122–In105 2.69, S122–In107 2.56"], "rise_from_its_starting_place_Å": -0.04, "bader_charges_e": {"In107": 1.82, "S122": -0.56, "sum over the ligands": -0.44}, "gap_eV": {"r²SCAN+rVV10": 1.43, "HSE06-D3(BJ)": 2.41}, "band_edges_from_the_vacuum_eV": {"r²SCAN+rVV10": {"highest_filled": -6.01, "lowest_empty": -4.58}, "HSE06-D3(BJ)": {"highest_filled": -6.71, "lowest_empty": -4.29}}, "dipole_e_Å": 0.49, "positions_Å": "O78 5.61 3.08 10.98; O89 3.35 3.96 12.26; In93 3.30 -0.25 12.81; In105 1.67 3.02 13.22; In107 5.35 3.33 13.05; O109 7.04 2.13 13.51; O110 5.50 5.35 13.51; O116 2.03 4.98 14.31; H121 2.10 4.99 15.26; S122 3.77 1.84 14.40; C123 4.34 1.14 15.98; H124 4.58 1.95 16.66; H125 5.20 0.52 15.78; H126 3.52 0.54 16.38"}, {"state": "CH₃SH", "formula": "CH₄S", "bonded_neighbours_Å": {"H1": "S2 1.34"}, "bader_charges_e": {"H1": -0.06, "S2": 0.02}}]}, "run_times": ["r²SCAN+rVV10 relaxation in our DFT code, with the learned potential PET-MAD choosing the steps, 9 runs (120 to 126 atoms): 43 to 491 s each on 16 vCPUs (AMD EPYC, AMD EPYC 9755, Intel Xeon).", "r²SCAN+rVV10 single point in our DFT code, with a search for lower electronic states, 9 runs (120 to 126 atoms): 70 to 321 s each on 16 vCPUs (AMD EPYC, AMD EPYC 9755, Intel Xeon, Intel Xeon 6975P-C).", "search for low forms with the learned potential PET-MAD and D3(BJ), 3 runs (122 to 126 atoms): 1,146 to 3,544 s each on 16 vCPUs (AMD EPYC, Intel Xeon).", "search for low forms with the learned potential PET-MAD and D3(BJ), 2 runs (120 to 122 atoms): 1,525 to 2,192 s each on 32 vCPUs (AMD EPYC).", "rev-vdW-DF2 single point in our DFT code, with a search for lower electronic states, 2 runs (120 to 126 atoms): 56 to 136 s each on 16 vCPUs (AMD EPYC, AMD EPYC 9755).", "RPBE single point in our DFT code, with a search for lower electronic states, 2 runs (120 to 126 atoms): 35 to 101 s each on 16 vCPUs (AMD EPYC, AMD EPYC 9755).", "HSE06-D3(BJ) single point in our DFT code, with a search for lower electronic states, 2 runs (120 to 126 atoms): 15 to 39 s each on one H100.", "ωB97M-V single point in our DFT code, with a search for lower electronic states (120 atoms): 31 s on one H200.", "ωB97M-V single point in our DFT code, with a search for lower electronic states (126 atoms): 41 s on one H100.", "search for a molecule's low forms with the learned potential OrbMol-v2 (6 atoms): 11 s on 8 vCPUs (AMD EPYC).", "r²SCAN+rVV10 relaxation of a molecule in our DFT code, with the learned potential OrbMol-v2 choosing the steps (6 atoms): 18 s on 16 vCPUs (AMD EPYC).", "r²SCAN+rVV10 single point of a molecule in our DFT code, with a search for lower electronic states (6 atoms): 41 s on 8 vCPUs (AMD EPYC).", "rev-vdW-DF2 single point of a molecule in our DFT code, with a search for lower electronic states (6 atoms): 25 s on 8 vCPUs (AMD EPYC).", "RPBE single point of a molecule in our DFT code, with a search for lower electronic states (6 atoms): 13 s on 8 vCPUs (AMD EPYC).", "HSE06-D3(BJ) single point of a molecule in our DFT code, with a search for lower electronic states (6 atoms): 25 s on 8 vCPUs (AMD EPYC).", "ωB97M-V single point of a molecule in our DFT code, with a search for lower electronic states (6 atoms): 85 s on 8 vCPUs (AMD EPYC)."]}